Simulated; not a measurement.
{"material": "amorphous Zr₅₄Ni₄₆", "family": "amorphous metals", "design": {"base": "Zr", "second": "Ni", "second_percent": 46, "third": null, "third_percent": 0, "fourth": null, "fourth_percent": 0}, "nominal_atomic_percent": {"Ni": 46.0, "Zr": 54.0}, "method": "The learned potential PET-MAD-S 1.6 cooled 6 melts of about 100 atoms (starting temperature 1700 to 2100 K) at 14 to 16 K/ps, with its pressure corrected to DFT's, to 45% of their starting temperature, and then to 300 K in a few ps. r²SCAN then relaxed each glass's atoms and volume at 0 K. So fast a quench leaves more disorder than a real glass has, and the composition may really crystallise or unmix. VASP then calculated the cells in r²SCAN at one k-point, without spin. A cell counts as relaxed if no force is over 0.15 eV/Å. For the moduli, our DFT code relaxed the atoms of each cell further, to a tolerance of 0.01 eV/Å, in r²SCAN at one k-point, at VASP's volume and with spin treated as in VASP. In the cells that gave moduli, no atom moved by more than 0.06 Å. Our DFT code then relaxed the atoms again under each of six strains, at ±1%. A cell gives no moduli if an atom then moves by over 0.15 Å. The cells that stay elastic may be stiffer than the others. One k-point is coarse for a metal, so a finer mesh could move the moduli either way. The moduli are Voigt's averages, an upper bound. Neighbours are counted within the mean of their solid-angle shells, and their means are over the atoms. The mean bond length averages each kind of bond's median. In the list of neighbours alone, the pairs of Zr with any metal are instead counted up to the first minimum in each pair's radial distribution function, pooled over our metallic glasses: 3.74 Å for Ni–Zr and 4.18 Å for Zr–Zr. Those minima are broad, and cutoffs that were 0.1 Å shorter would lower the count around Zr by 2%. The longest of those pairs needn't touch. The solid-angle shells leave out a large atom's furthest neighbours, so the mean coordination number is under this list's average of 13.2, and the mean bond length is shorter than it would be over this list's pairs. Counts up to those minima weren't in the check against measurements. The formation energy is from the elements' crystals and molecules, whose runs had their own cutoff and k-meshes, with no correction.", "check_against_measurements": {"summary": "Against measurements on amorphous metals, this method's mean error, and its root-mean-square error in a change, were: density 3% high and 9% (31 cases); Young's modulus 9% low and 17% (58 cases, and 2 with no value). Over amorphous materials of all sorts, they were 1% high and 2% for 50 bond lengths, and 1% high and 13% for 53 coordination numbers. No formation energy or thermal conductivity was compared. Magnetisations were compared almost only for alloys rich in Fe, Co and Ni. The spins start parallel, so a dilute alloy can keep a moment here and really be no ferromagnet, as Co₄₅Y₅₅ did, with 0.12 T. Moduli for which DFT relaxed the atoms under strain, as here, weren't compared with measurements. In those that were, a learned potential proposed how the atoms shift, which relaxes them less fully, and so gives stiffer values. So this record's method is probably further below measured moduli, on average, than that comparison shows.", "properties": {"density": {"bar": "missed, with an error in a change of 9%, against a bar of 5.5% and 80% for predicting no change", "least_change_taken_as_resolved": "10%"}, "Young's modulus": {"bar": "unchecked", "least_change_taken_as_resolved": "22%"}}}, "density_g_per_cm3": {"mean": 7.424, "standard_error": 0.009, "cells": 6}, "youngs_modulus_gpa": {"mean": 70.634, "standard_error": 4.059, "cells": 4}, "mean_coordination": {"mean": 12.197, "standard_error": 0.031, "cells": 6}, "mean_bond_length_angstrom": {"mean": 2.903, "standard_error": 0.004, "cells": 6}, "formation_energy_ev_per_atom": {"mean": -0.285, "standard_error": 0.001, "cells": 6}, "reuss_lower_bound_on_youngs_modulus_gpa": 68.176, "neighbours": {"Ni": {"Ni": {"number": 3.043, "median_distance_angstrom": 2.593}, "Zr": {"number": 7.529, "median_distance_angstrom": 2.75}}, "Zr": {"Ni": {"number": 6.414, "median_distance_angstrom": 2.75}, "Zr": {"number": 9.037, "median_distance_angstrom": 3.305}}}, "notes_on_the_results": {"remarks": ["Cell 1 gave no elastic constants. An atom moved by over 0.15 Å under a strain of 1%, which doesn't count as elastic.", "Cell 5 gave no elastic constants. An atom moved by over 0.15 Å under a strain of 1%, which doesn't count as elastic."]}, "run_times": ["tight r²SCAN relaxation in our DFT code, 6 runs (100 atoms): 32 to 87 s each on 16 vCPUs (AMD EPYC, Intel Xeon).", "r²SCAN relaxations in our DFT code at a strain of each sign, 26 runs (100 atoms): 72 to 450 s each on 16 vCPUs (AMD EPYC, Intel Xeon)."]}